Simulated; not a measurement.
{"title": "Bi dissolved in Au", "series": ["Bi in elemental metals, on the host's site", "Guests in Au, on the host's site"], "method": "Plane-wave PAW DFT in our DFT code, in a neutral periodic cell of the ideal crystal, of fixed size, at 0 K, with no zero-point energy or spin–orbit coupling. The learned potential PET-MAD-S 1.6 proposed starting structures, and gives none of the values. r²SCAN relaxed them with quicker settings: a 2×2×2 k-mesh, a smearing of 0.2 eV, coarser grids, larger cores for a host's late metals, and plane waves that fade out around 390 eV. r²SCAN's energies are single points at those structures, on a 6×6×6 mesh (interpolated from a coarser one) with that cutoff at 450 eV and a search for lower electronic and magnetic states, and are extrapolated from a smearing of 0.1 eV to none. PBEsol, RPBE and optB86b-vdW gave single points on the coarse mesh, with spin only where r²SCAN has moments and with those structures stretched to each one's own lattice, and take r²SCAN's correction for the mesh.", "definitions": "A solution energy is that of putting one guest atom in the crystal, and is positive where that costs energy. The guest comes from rhombohedral Bi. A removed host atom joins the host. A relaxation volume is by how much the defect would swell a free crystal, from the cell's pressure. The strain energy is roughly what that swelling would take off the solution energy, and hasn't been taken off. A route's highest saddle includes the making of any vacancy, and so is its activation energy in equilibrium, along its easiest direction. Routes and sites that aren't listed aren't compared, and may be lower.", "known_errors": "These solution energies haven't been checked against measurements. In metals, solutes' activation energies by vacancies were on average 6% off the measured ones, and their differences 74%. That misses our mark for the differences. In tests, a final mesh 1.6 times as dense moved 9 solution energies by 0.03 eV on average (0.9% of their size, and 0.06 eV at most). Cells of twice the size moved 15 solution energies by 0.05 eV on average (1.4% of their size, and 0.19 eV at most). VASP in our DFT code's place moved 9 solution energies by 0.01 eV on average (0.3% of their size, and 0.03 eV at most).", "host": {"name": "Au", "structure": "face-centred cubic", "space_group": "Fm-3m (225)", "r²SCAN lattice constants, Å": [4.125, 4.125, 4.125], "r²SCAN bulk modulus, GPa": 154, "supercell": "108 sites, at least 12.37 Å from their images"}, "sites": {"on the Au site": {"solution energy, eV": {"r²SCAN": 0.73, "PBEsol": 0.35, "RPBE": 0.53, "optB86b-vdW": 0.45}, "agreement": "r²SCAN, PBEsol, RPBE and optB86b-vdW put it from 0.35 to 0.73 eV, a spread of 52% of r²SCAN's value.", "in r²SCAN": {"guest's nearest atoms' distances, Å": {"Au": [3.0, 3.0, 3.0, 3.0, 3.0, 3.0, 3.0, 3.0, 3.0, 3.0, 3.0, 3.0]}, "guest's Bader charge, e": 0.79, "guest's Bader volume, Å³": 19.1, "guest's moment, μB": 0.0, "relaxation volume, Å³": 11.4, "those distances in the perfect crystal, Å": {"Au": [2.92, 2.92, 2.92, 2.92, 2.92, 2.92, 2.92, 2.92, 2.92, 2.92, 2.92, 2.92]}, "guest's distance from the site, Å": 0.0, "largest move of a host atom, Å": 0.09, "strain energy of the fixed cell, eV": 0.03, "atoms around the guest (x y z from it, Å)": "Au -2.12 -2.12 0.00; Au -2.12 0.00 -2.12; Au -2.12 0.00 2.13; Au -2.12 2.13 0.00; Au 0.00 -2.12 2.12; Au 0.00 -2.12 -2.12; Au 2.12 -2.12 0.00; Au 2.13 0.00 -2.12; Au 0.00 2.13 -2.12; Au 2.12 0.00 2.12; Au 2.12 2.12 0.00; Au 0.00 2.12 2.12"}}}, "compared": {"each route's highest saddle over the guest on its lowest site, eV": {"by vacancies": {"r²SCAN": 0.67, "PBEsol": 1.04, "RPBE": 0.54, "optB86b-vdW": 0.93}}}, "run_times": ["r²SCAN relaxation of the perfect supercell, in our DFT code (108 atoms): 112 s on 16 vCPUs (AMD EPYC).", "r²SCAN single points at the full cutoff, on the fine mesh with a search for lower electronic states, and on the coarse mesh, in our DFT code, 2 runs (108 atoms): 39 to 44 s each on one H100.", "single points in PBEsol, RPBE, optB86b-vdW, in our DFT code, 2 runs (108 atoms): 16 s each on one H100.", "relaxations of a reference crystal or molecule in each functional, in our DFT code, 4 runs (1 to 6 atoms): 12 to 60 s each on 8 vCPUs (AMD EPYC, Intel Xeon).", "a search for single sites' forms with the learned potential PET-MAD-S 1.6, which only proposes structures (108 atoms): 83 s on 4 vCPUs (AMD EPYC).", "r²SCAN relaxations of one site, in our DFT code (108 atoms): 144 s on 8 vCPUs (AMD EPYC 9755)."]}